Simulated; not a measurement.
{"formula": "SrAuZn2Si", "space_group": "Imm2", "property": "relaxed structure and formation energy", "method": {"name": "r²SCAN", "program": "our DFT code", "known_error": "On alloys and other crystals with few anions or none in our tests, it missed measured formation enthalpies by 0.05 eV per atom and volumes by 1.5% on average. Its competing phases and elements may have used any of our builds. Put on one zero, their energies agreed within 0.13 meV per atom in nine of ten, but about one magnetic run in fifty ended in another state."}, "notes": ["A learned potential took the relaxation's first steps, and DFT finished it. No distortion of lower symmetry was looked for, except any that an order of spins or orbitals brings, so the crystal may be unstable against one.", "The values with spin–orbit coupling rest on a further run, with no atom moved. All the others leave it out. In our tests on six compounds, our DFT code and VASP differed by 0.01 eV per atom on average in the coupling's effect on the formation energy.", "The hull is built from a list of measured and predicted phases of these elements, in the same method. Most of those were relaxed by a learned potential and then loosely by DFT, which in a few left the potential's cell as it was.", "In our tests the cohesive energies of 22 transition metals missed by 0.4 eV per atom on average, and a compound carries its elements' errors in proportion.", "The states at the Fermi level are averaged over about 0.1 eV.", "A label such as Zn1 counts that element's sites, in the structure's order.", "The formation energy is relative to fcc Sr (ferromagnetic in r²SCAN, unlike the real metal; the moments lower that metal by about 8 meV per Sr atom), fcc Au, hcp Zn and diamond Si.", "Our list of phases has no other structure of this formula, so none was compared."], "values": {"formation_energy_eV_per_atom": -0.434, "energy_above_hull_meV_per_atom": 63, "cohesive_energy_eV_per_atom": 3.0, "band_gap_eV": 0.0, "states_at_fermi_level_per_eV_per_atom": 0.32, "unenhanced_sommerfeld_coefficient_mJ_per_K2_per_mol_of_atoms": 0.75, "density_g_per_cm3": 7.42, "volume_Å3_per_atom": 19.84, "magnetic_order": "none", "formation_energy_with_spin_orbit_eV_per_atom": -0.445, "band_gap_with_spin_orbit_eV": 0.0, "states_at_fermi_level_with_spin_orbit_per_eV_per_atom": 0.32, "dimensions_of_bonding": 3, "is_polar": true, "nearest_neighbours_Å": {"Zn–Si": 2.47, "Au–Si": 2.52, "Sr–Zn": 3.29}, "neighbours": {"Sr": "8 Zn (4 at 3.29 and 4 at 3.41 Å), 4 Au (2 at 3.34 and 2 at 3.47 Å) and 4 Si at 3.34 Å [1 more Si at 3.95 Å]", "Au": "2 Si at 2.52 Å, 6 Zn (2 at 2.64 and 4 at 3.08 Å) and 4 Sr (2 at 3.34 and 2 at 3.47 Å)", "Zn1": "1 Si at 2.47 Å, 2 Zn at 2.64 Å, 2 Au at 2.64 Å and 4 Sr at 3.29 Å", "Zn2": "2 Si at 2.52 Å, 2 Zn at 2.64 Å, 4 Au at 3.08 Å and 4 Sr at 3.41 Å", "Si": "3 Zn (1 at 2.47 and 2 at 2.52 Å), 2 Au at 2.52 Å and 4 Sr at 3.34 Å [1 more Sr at 3.95 Å]"}, "lowest_mixture_of_other_formulas": [{"formula": "Sr2AuSi3", "space_group": "Fmmm", "share_of_atoms": 0.4, "formation_energy_eV_per_atom": -0.692, "structure_is_from": "OQMD"}, {"formula": "SrAu4Zn9", "space_group": "I4/mcm", "share_of_atoms": 0.21, "formation_energy_eV_per_atom": -0.346, "structure_is_by_analogy": true}, {"formula": "Sr4Zn51", "space_group": "R-3", "share_of_atoms": 0.207, "formation_energy_eV_per_atom": -0.219, "structure_is_from": "the Materials Project"}, {"formula": "SrAu2Zn2", "space_group": "I4/mmm", "share_of_atoms": 0.183, "formation_energy_eV_per_atom": -0.558, "structure_is_from": "OQMD"}], "energy_above_that_mixture_meV_per_atom": 63}, "structure": {"cell": {"a": 4.316, "b": 4.386, "c": 10.48}, "sites": [["Sr", "2a", 0, 0, 0], ["Au", "2b", 0, 0.5, 0.2572], ["Zn", "2a", 0, 0, 0.612], ["Zn", "2b", 0, 0.5, 0.7514], ["Si", "2a", 0, 0, 0.3765]], "relaxed_in": "r²SCAN", "before_relaxation": {"source": "a calculated one from the Alexandria database", "space_group": "Imm2", "cell": {"a": 4.366, "b": 4.421, "c": 10.582}, "sites": [["Sr", "2a", 0, 0, 0], ["Au", "2b", 0, 0.5, 0.2579], ["Zn", "2a", 0, 0, 0.6123], ["Zn", "2b", 0, 0.5, 0.7533], ["Si", "2a", 0, 0, 0.3774]]}}, "notes_on_the_results": {"notes": ["No lower state came from starting with parallel spins."]}, "run_times": {"relaxation_and_ground_state": ["The learned potential PET-MAD, first guess at the structure, which DFT may not use (5 atoms): 10 s on 4 vCPUs (Intel Xeon).", "Our DFT code, r²SCAN single point, 5 runs (5 atoms): from 7 s to 23 s (both of those: 320 k-points, spin-polarised, light settings) on 4 vCPUs, summing to 76 s.", "Our DFT code, r²SCAN relaxation (5 atoms, 432 k-points, 6 steps): 29 s on 4 vCPUs (Intel Xeon).", "Our DFT code, r²SCAN single point with band energies (5 atoms, 480 k-points, bands at 348 k-points): 17 s on 4 vCPUs (AMD EPYC).", "Our DFT code, r²SCAN single point with density of states (5 atoms, 243 k-points, 1,944-point k-mesh for the density of states): 17 s on 4 vCPUs (Intel Xeon).", "Our DFT code, r²SCAN+SOC single point with density of states (5 atoms, 243 k-points, 1,944-point k-mesh for the density of states): 13 s on 16 vCPUs (AMD EPYC).", "Together these used 13 vCPU-minutes."]}}